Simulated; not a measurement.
{"material": "amorphous Ge₆₃Nb₂₉Ti₈ oxide", "family": "optical oxide films and glasses", "design": {"base": "Ge", "second": "Nb", "second_percent": 29, "third": "Ti", "third_percent": 8, "fourth": null, "fourth_percent": 0}, "nominal_atomic_percent": {"Ge": 20.03, "Nb": 9.22, "O": 68.2, "Ti": 2.54}, "method": "One cell of this glass, which learned potentials quenched from the melt and DFT then relaxed. One cell's values scatter about the glass's. Springs kept the hot anions from pairing. So fast a quench leaves more disorder than a real glass has, and the composition may really crystallise or unmix. VASP then calculated the cells in r²SCAN+rVV10 at one k-point, without spin. A cell counts as relaxed if no force is over 0.15 eV/Å. A learned potential proposes how the ions follow a strain or a field, and directions in which it slides are pinned. That can leave one cell's modulus a fifth too high. The moduli are Voigt's averages, an upper bound. Neighbours are counted within 1.32 times the cation's usual distance to its three nearest anions, and their means are over the cations. The mean bond length averages each kind of bond's median. The formation energy is from the elements' crystals and molecules, whose runs had their own cutoff and k-meshes, with no correction. The electrons' responses are plain r²SCAN's. The spectrum is of independent electrons on a finer mesh, with the empty bands raised by HSE06's shift. Tauc's line is fitted where α is 30,000 to 200,000 per cm, and no gap is given where it ends well below the cells' lowest transitions. The index is at 633 nm, from ε∞ in a finite field, with that spectrum's dispersion.", "check_against_measurements": {"summary": "Against measurements on dense films and bulk glasses of oxides and oxynitrides, this method's mean error, and its root-mean-square error in a change, were: density 1% low and 5% (45 cases); Young's modulus 18% low and 21% (29 cases); index 1% high and 3% (34 cases); dielectric constant κ 3% low and 37% (76 cases); Tauc gap 13% low and 23% (31 cases, and 1 with no value). Over amorphous materials of all sorts, they were 1% high and 2% for 50 bond lengths, and 1% high and 13% for 53 coordination numbers. No formation energy or thermal conductivity was compared.", "properties": {"density": {"bar": "met", "least_change_taken_as_resolved": "12%"}, "Young's modulus": {"bar": "missed, with an error in a change of 21% (23% among films), against a bar of 11% and 64% for predicting no change", "least_change_taken_as_resolved": "26%"}, "refractive index": {"bar": "missed, with an error in a change of 4.1% among films, against a bar of 3.5% and 19% for predicting no change", "least_change_taken_as_resolved": "7%"}, "dielectric constant κ": {"bar": "missed, with an error in a change of 37% (45% among films), against a bar of 15% and 90% for predicting no change", "least_change_taken_as_resolved": "57%"}, "Tauc gap": {"bar": "missed, with an error in a change of 23%, against a bar of 9% and 39% for predicting no change", "least_change_taken_as_resolved": "26%"}, "mean bond length": {"bar": "missed, with an error in a change of 2.7% among films, against a bar of 2% and 22% for predicting no change", "least_change_taken_as_resolved": "4%"}, "mean coordination number": {"bar": "missed, with an error in a change of 13% (15% among films), against a bar of 10% and 69% for predicting no change", "least_change_taken_as_resolved": "17%"}}}, "atoms_in_the_cell": {"Ge": 20, "Nb": 8, "O": 66, "Ti": 3}, "density_g_per_cm3": 3.86, "youngs_modulus_gpa": 51.899, "mean_coordination": 4.613, "mean_bond_length_angstrom": 1.826, "formation_energy_ev_per_atom": -2.177, "static_dielectric_constant": 9.14, "refractive_index": 1.817, "tauc_gap_ev": 4.794, "bulk_modulus_gpa": 36.655, "shear_modulus_gpa": 20.529, "electronic_dielectric_constant": 3.193, "hse06_gap_between_levels_at_gamma_ev": 4.575, "failures": [], "structure_from_the_learned_potential": {"cubic_cell_side_angstrom": 11.339, "positions_angstrom": {"Ge": [[10.171, 10.824, 7.728], [4.866, 0.639, 10.127], [9.532, 7.939, 8.697], [5.976, 9.881, 6.716], [8.11, 8.019, 0.008], [4.025, 6.531, 4.018], [0.894, 8.855, 8.985], [7.936, 10.794, 1.646], [9.735, 3.674, 9.785], [10.082, 1.483, 0.743], [5.166, 4.656, 1.756], [9.641, 3.243, 3.318], [5.636, 8.864, 9.527], [5.532, 6.051, 10.444], [3.437, 9.496, 3.036], [2.91, 3.18, 5.897], [6.877, 5.55, 4.491], [0.608, 3.216, 7.825], [10.674, 1.323, 5.574], [5.904, 2.754, 5.237]], "Nb": [[7.423, 1.425, 8.217], [4.952, 1.171, 2.103], [1.557, 5.083, 3.146], [8.111, 5.035, 1.147], [1.386, 2.095, 2.807], [1.126, 8.046, 1.058], [9.725, 7.123, 3.27], [1.966, 0.213, 8.898]], "O": [[2.846, 1.423, 5.972], [10.863, 2.825, 6.516], [11.217, 10.356, 9.142], [1.971, 11.226, 10.576], [9.369, 4.768, 11.095], [8.993, 4.839, 2.902], [9.296, 2.158, 4.591], [9.66, 8.032, 10.477], [7.111, 6.446, 11.263], [5.365, 6.276, 5.061], [0.467, 1.187, 4.225], [8.656, 6.485, 8.319], [3.029, 1.205, 3.001], [2.356, 6.284, 4.498], [6.358, 1.536, 9.77], [8.801, 6.967, 1.5], [4.283, 1.172, 0.349], [6.749, 3.959, 0.703], [7.106, 9.33, 5.537], [7.442, 9.222, 1.11], [2.374, 9.285, 1.671], [1.603, 6.366, 1.621], [11.222, 6.129, 3.637], [6.447, 5.656, 2.54], [8.357, 10.705, 3.327], [6.701, 0.692, 1.581], [7.341, 8.616, 9.797], [4.508, 5.188, 0.202], [2.06, 3.974, 7.194], [5.171, 10.291, 10.394], [4.619, 10.628, 6.006], [4.966, 3.007, 2.284], [5.395, 8.671, 7.809], [11.226, 7.659, 8.226], [0.345, 1.341, 1.416], [9.122, 2.582, 1.744], [8.311, 3.482, 8.713], [9.185, 9.326, 7.62], [9.295, 11.272, 0.654], [6.834, 2.273, 6.667], [9.884, 8.643, 4.39], [2.566, 10.195, 4.362], [6.849, 3.765, 4.192], [7.334, 5.153, 6.263], [10.121, 2.138, 10.487], [4.339, 8.047, 3.249], [11.337, 3.636, 3.22], [0.2, 0.237, 6.87], [1.11, 1.924, 8.852], [3.795, 5.284, 2.783], [4.577, 3.673, 5.932], [11.051, 4.323, 8.857], [4.706, 10.687, 2.868], [5.974, 5.328, 8.931], [9.378, 11.316, 5.894], [3.808, 0.853, 8.772], [6.73, 11.107, 7.757], [1.278, 8.163, 10.544], [8.154, 6.754, 4.295], [9.149, 0.776, 8.429], [5.319, 1.364, 4.343], [4.708, 7.573, 10.253], [1.97, 3.679, 1.868], [10.9, 8.309, 1.932], [2.166, 3.547, 4.358], [2.217, 9.665, 8.224]], "Ti": [[3.681, 0.258, 4.842], [8.684, 9.924, 4.885], [7.53, 5.142, 7.97]]}}, "structure_relaxed_by_dft": {"cubic_cell_side_angstrom": 11.346, "positions_angstrom": {"Ge": [[10.181, 10.835, 7.727], [4.879, 0.661, 10.122], [9.532, 7.947, 8.719], [6.001, 9.902, 6.72], [8.121, 8.008, 0.031], [4.031, 6.524, 4.017], [0.902, 8.859, 8.976], [7.938, 10.805, 1.641], [9.74, 3.687, 9.788], [10.086, 1.49, 0.74], [5.17, 4.643, 1.749], [9.639, 3.25, 3.333], [5.661, 8.884, 9.542], [5.525, 6.057, 10.443], [3.424, 9.506, 3.044], [2.916, 3.195, 5.906], [6.881, 5.548, 4.482], [0.621, 3.225, 7.835], [10.69, 1.33, 5.58], [5.917, 2.744, 5.227]], "Nb": [[7.439, 1.446, 8.22], [4.937, 1.167, 2.1], [1.546, 5.088, 3.16], [8.11, 5.036, 1.156], [1.388, 2.092, 2.806], [1.099, 8.045, 1.052], [9.729, 7.122, 3.285], [1.98, 0.214, 8.894]], "O": [[2.847, 1.434, 5.992], [10.901, 2.843, 6.506], [11.228, 10.359, 9.138], [1.988, 11.234, 10.573], [9.362, 4.773, 11.105], [8.998, 4.85, 2.911], [9.304, 2.159, 4.611], [9.675, 8.008, 10.504], [7.097, 6.439, 11.291], [5.367, 6.271, 5.07], [0.47, 1.186, 4.222], [8.658, 6.483, 8.339], [3.038, 1.196, 3.008], [2.359, 6.269, 4.505], [6.376, 1.56, 9.778], [8.784, 6.964, 1.521], [4.29, 1.19, 0.339], [6.746, 3.942, 0.734], [7.117, 9.358, 5.518], [7.449, 9.224, 1.127], [2.338, 9.279, 1.698], [1.583, 6.369, 1.629], [11.229, 6.131, 3.653], [6.44, 5.659, 2.554], [8.399, 10.74, 3.317], [6.695, 0.688, 1.591], [7.366, 8.615, 9.821], [4.509, 5.17, 0.186], [2.073, 3.998, 7.204], [5.199, 10.32, 10.4], [4.629, 10.636, 6.012], [4.947, 3.004, 2.313], [5.44, 8.683, 7.819], [11.226, 7.662, 8.221], [0.342, 1.341, 1.413], [9.13, 2.587, 1.751], [8.314, 3.49, 8.714], [9.175, 9.339, 7.648], [9.296, 11.284, 0.641], [6.846, 2.273, 6.662], [9.89, 8.643, 4.393], [2.563, 10.213, 4.381], [6.874, 3.751, 4.184], [7.34, 5.141, 6.257], [10.123, 2.146, 10.487], [4.327, 8.056, 3.268], [11.344, 3.633, 3.22], [0.211, 0.246, 6.871], [1.123, 1.928, 8.859], [3.793, 5.292, 2.768], [4.59, 3.678, 5.917], [11.061, 4.338, 8.863], [4.703, 10.685, 2.847], [5.984, 5.339, 8.927], [9.397, 11.307, 5.895], [3.824, 0.857, 8.758], [6.744, 11.13, 7.762], [1.267, 8.185, 10.55], [8.158, 6.76, 4.315], [9.168, 0.797, 8.418], [5.32, 1.346, 4.347], [4.719, 7.594, 10.263], [1.97, 3.672, 1.877], [10.875, 8.294, 1.924], [2.158, 3.542, 4.366], [2.233, 9.668, 8.218]], "Ti": [[3.675, 0.265, 4.864], [8.7, 9.938, 4.869], [7.535, 5.148, 7.966]]}}, "run_times": ["melt and quench on the learned potential PET-MAD-S 1.6 (with VASP's single points, to correct its pressure), 6 runs (97 to 104 atoms): 5,873 to 10,178 s each on 4 vCPUs (AMD EPYC).", "r²SCAN+rVV10 relaxation in VASP, 6 runs (97 to 104 atoms): 486 to 2,665 s each on 16 vCPUs (AMD EPYC, Intel Xeon).", "r²SCAN response to a field in VASP, 4 runs (97 to 101 atoms): 1,785 to 3,985 s each on 16 vCPUs (AMD EPYC, Intel Xeon).", "r²SCAN+rVV10 force constants in VASP, 4 runs (97 to 101 atoms): 1,214 to 1,612 s each on 16 vCPUs (AMD EPYC, Intel Xeon).", "r²SCAN+rVV10 elastic constants in VASP, 6 runs (97 to 104 atoms): 1,967 to 3,365 s each on 16 vCPUs (AMD EPYC, Intel Xeon).", "HSE06 levels in VASP, 4 runs (97 to 101 atoms): 281 to 357 s each on 16 vCPUs (AMD EPYC, Intel Xeon).", "r²SCAN optical spectrum in VASP, 4 runs (97 to 101 atoms): 788 to 1,480 s each on 16 vCPUs (AMD EPYC).", "r²SCAN response to a field in VASP (again, by damped steps, as the Born charges had missed their sum rule), 3 runs (97 to 101 atoms): 3,326 to 5,473 s each on 16 vCPUs (AMD EPYC, Intel Xeon)."]}